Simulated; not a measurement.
{"formula": "Na3LiWO5", "space_group": "P-1", "property": "electric field gradients and quadrupole couplings", "method": {"name": "r²SCAN", "program": "dft", "known_error": "In our tests on 74 crystals, 83 quadrupole couplings of various elements lay typically 10% from the measured ones, and within 25% four times in five, though small ones can be far off."}, "notes": ["The gradients are for atoms at rest. Vzz is the tensor's principal value of largest size. A coupling is the size of eQVzz/h, for the isotope's tabulated quadrupole moment Q (Stone, IAEA, INDC(NDS)-0833, 2021). A site's number counts its element's sites in the structure's order.", "Spin–orbit coupling is left out, which can move the gradients at and beside W. In our tests it moved some heavy elements' by next to nothing, and Bi's in Bi₂Se₃ by over half.", "We haven't compared a gradient at W with measurement, so the known error doesn't cover it.", "The remaining notes are on the crystal's structure and ground state.", "In a wide-gap oxide of Ti, V, Nb, Ta, Mo or W, the gap in r²SCAN is typically 0 to 15% below the measured edge of absorption, by our tests."], "caution": "Some of these results are doubtful; see the notes after them.", "structure": {"cell": {"a": 5.612, "b": 5.996, "c": 7.48, "alpha": 76.5, "beta": 71.82, "gamma": 73.55}, "sites": [["Na", "2i", 0.019, 0.2466, 0.4896], ["Na", "2i", 0.174, 0.0541, 0.1143], ["Na", "2i", 0.2009, 0.5477, 0.0995], ["Li", "2i", 0.3901, 0.8574, 0.6556], ["W", "2i", 0.4007, 0.3392, 0.7077], ["O", "2i", 0.1472, 0.1676, 0.772], ["O", "2i", 0.1518, 0.6201, 0.7749], ["O", "2i", 0.3455, 0.9202, 0.3931], ["O", "2i", 0.3492, 0.4496, 0.4236], ["O", "2i", 0.4879, 0.2686, 0.9325]], "relaxed_in": "r²SCAN", "starting_structure": "a calculated one from the Materials Project"}, "values": {"sites": {"Na1": {"Vzz_1e21_V_per_m2": -1.17, "asymmetry": 0.31, "Vzz_axis": "at 43° to its shortest bond (to O)", "isotope": "23Na", "quadrupole_coupling_size_MHz": 2.95, "highest_NQR_line_MHz": 1.5}, "Na2": {"Vzz_1e21_V_per_m2": -0.94, "asymmetry": 0.76, "Vzz_axis": "at 27° to its shortest bond (to O)", "isotope": "23Na", "quadrupole_coupling_size_MHz": 2.37, "highest_NQR_line_MHz": 1.29}, "Na3": {"Vzz_1e21_V_per_m2": 1.62, "asymmetry": 0.57, "Vzz_axis": "at 87° to its shortest bond (to O)", "isotope": "23Na", "quadrupole_coupling_size_MHz": 4.06, "highest_NQR_line_MHz": 2.14}, "Li": {"Vzz_1e21_V_per_m2": 0.088, "asymmetry": 0.68, "isotope": "7Li", "quadrupole_coupling_size_MHz": 0.085, "highest_NQR_line_MHz": 0.046}, "W": {"Vzz_1e21_V_per_m2": -23.6, "asymmetry": 0.77}, "O1": {"Vzz_1e21_V_per_m2": 2.45, "asymmetry": 0.54, "isotope": "17O", "quadrupole_coupling_size_MHz": 1.51, "highest_NQR_line_MHz": 0.432}, "O2": {"Vzz_1e21_V_per_m2": 1.27, "asymmetry": 0.67, "isotope": "17O", "quadrupole_coupling_size_MHz": 0.785, "highest_NQR_line_MHz": 0.219}, "O3": {"Vzz_1e21_V_per_m2": -1.3, "asymmetry": 0.97, "isotope": "17O", "quadrupole_coupling_size_MHz": 0.808, "highest_NQR_line_MHz": 0.215}, "O4": {"Vzz_1e21_V_per_m2": -3.51, "asymmetry": 0.3, "isotope": "17O", "quadrupole_coupling_size_MHz": 2.17, "highest_NQR_line_MHz": 0.641}, "O5": {"Vzz_1e21_V_per_m2": -2.04, "asymmetry": 0.63, "isotope": "17O", "quadrupole_coupling_size_MHz": 1.26, "highest_NQR_line_MHz": 0.354}}}, "ground_state": {"method": "r²SCAN", "program": "dft", "energy_above_hull_meV_per_atom": 0, "magnetic_order": "none"}, "notes_on_the_results": {"notes": ["Where the asymmetry is near 1, Vzz's sign and axis say little."]}, "run_times": {"this_property": ["r²SCAN single point with electric field gradients (20 atoms, 196 k-points): 11 s on 16 vCPUs (AMD EPYC)."]}}